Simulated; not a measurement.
{"formula": "Ba2Ge3Si", "space_group": "Fmmm", "property": "orbital make-up of the electronic states", "method": {"name": "r²SCAN, with Löwdin's projections of the states", "program": "our DFT code", "known_error": "In our tests on 61 crystals, our DFT code and VASP agreed within 0.05 eV on a centre and 1 point on a share nine times in ten, but another choice of orbitals often changes a share by 10 to 60% of itself, and typically moves a centre by 0.1 eV, or by 0.3 for an early metal's d and 0.7 for a metal's p."}, "notes": ["Our DFT code projects the states on free atoms' orbitals, made orthogonal by Löwdin's method, and our own script averages over energy, so counts and shares are approximate.", "A shell's centre is the mean energy of the middle 80% of its filled states, over all its element's atoms, and its marks are the means around their 10% and 90% points. Its count includes its share of the bonds, so a formally empty shell has one too.", "Energies are from the Fermi level, and states are counted down to −17 eV. A shell may have gaps between its marks, so its centre is a mean and needn't be a level. Weight in a distant band can pull a mark far out, and the centre too.", "Densities of states are of both spins, and are converged to about 5%, except beside narrow peaks and in dips. Those at the Fermi level are averaged over about 0.1 eV, so beside a steep edge they take in its tail.", "The rest of the states lies in shells that aren't named, such as most elements' outer s, or in no orbital, as between the atoms. Most metals' empty p shells aren't projected on, so their neighbours' counts and shares take in part of that weight.", "The empty d shell of Ba is projected on for the shares, and not for the counts.", "The d shell of Ba is wide enough to take in part of the neighbours' states, so its weight at the Fermi level can be too high.", "These states are calculated without spin–orbit coupling, which would split Ba 5p."], "values": {"filled_shells": {"Ba 5p": {"electrons_per_atom": 6.0, "centre_eV": -13.65, "lower_mark_eV": -13.9, "upper_mark_eV": -12.9}, "Ge 4s": {"electrons_per_atom": 1.6, "centre_eV": -8.29, "lower_mark_eV": -10.6, "upper_mark_eV": -2.5}, "Ge 4p": {"electrons_per_atom": 3.2, "centre_eV": -2.71, "lower_mark_eV": -7.9, "upper_mark_eV": -0.6}, "Si 3p": {"electrons_per_atom": 3.1, "centre_eV": -3.32, "lower_mark_eV": -8.9, "upper_mark_eV": -0.6}}, "states_at_the_fermi_level_per_eV_per_atom": 0.37, "mean_states_per_eV_per_atom_in_ranges_from_the_fermi_level": {"−1.5 to 0 eV": 0.51, "−0.3 to 0 eV": 0.47, "0 to 0.3 eV": 0.35, "0 to 1.5 eV": 0.44}, "shares_at_the_fermi_level_percent": {"Ge 4p": 40, "Ba 5d": 22, "Ge 4s": 15, "Si 3p": 15, "the rest": 7}, "states_at_the_fermi_level_per_eV_per_atom_of_its_element": {"Ba 5d": 0.25, "Ge 4s": 0.11, "Ge 4p": 0.3, "Si 3p": 0.33}}, "structure": {"cell": {"a": 9.084, "b": 9.79, "c": 15.1}, "sites": [["Ba", "8f", 0.25, 0.25, 0.25], ["Ba", "8h", 0, 0.2405, 0], ["Ge", "8i", 0, 0, 0.1735], ["Ge", "16n", 0.2328, 0, 0.414], ["Si", "8i", 0, 0, 0.3355]], "relaxed_in": "r²SCAN", "starting_structure": "a calculated one from the Alexandria database"}, "ground_state": {"method": "r²SCAN", "program": "our DFT code", "energy_above_hull_meV_per_atom": 85, "magnetic_order": "none"}, "notes_on_the_results": {"notes": ["Within 1.5 eV of the Fermi level the density of states, per eV and atom and averaged over about 0.1 eV, is highest (0.63) at −0.45 eV. Within 1.5 eV of the Fermi level it is lowest (0.27) at −1.20 eV."]}, "run_times": {"this_property": ["Our DFT code, r²SCAN single point with density of states, 2 runs (12 atoms, 6×6×6 k-mesh, 11×11×11 k-mesh for the density of states): 47 to 50 s each on 16 vCPUs (AMD EPYC).", "Of these, the runs added for the analysis of the shells (methods run: r²SCAN) used 13 vCPU-minutes.", "Of these, the runs added for the analysis of the Fermi level (methods run: r²SCAN) used 13 vCPU-minutes.", "A calculation may also rest on runs that weren't added for it."]}}